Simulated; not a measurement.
{"formula": "Cr2Fe3Rh4", "space_group": "C2/m", "property": "Bader charges", "method": {"name": "r²SCAN, with Bader's analysis of the density", "program": "our DFT code", "known_error": "In our tests on over 100 crystals, our DFT code's and VASP's mean charges of an element differed by 0.01 e in the median, and by about 0.3 e at most, in perchlorates, where our DFT code's match a calculation with all the electrons."}, "notes": ["Sites are numbered by element in the order of the structure's list, and are given only where an element's atoms differ by 0.05 e or more.", "A Bader charge is not an oxidation state: in a salt it's usually smaller, and in an alloy it also counts how the atoms share the space.", "Our own script averages the atoms' charges, and gives any maximum of the density on a bond between two like atoms of a non-metal or metalloid to those atoms.", "Electrons between the atoms, as in an electride, count as an atom's unless the density has a maximum there.", "The remaining notes are on the crystal's structure and ground state.", "r²SCAN puts the magnetic metals Cr, Fe and Co too low in energy beside many of their compounds, so one that has been made can seem unstable, most of all where that element is among its competing phases.", "r²SCAN can give a metal moments that are too large, or that the real one lacks, and can choose the wrong order."], "structure": {"cell": {"a": 8.563, "b": 2.731, "c": 11.08, "beta": 111.83}, "sites": [["Cr", "4i", 0.4435, 0, 0.7752], ["Fe", "2a", 0, 0, 0], ["Fe", "4i", 0.1124, 0, 0.4476], ["Rh", "4i", 0.2243, 0, 0.8906], ["Rh", "4i", 0.3311, 0, 0.3369]], "relaxed_in": "r²SCAN", "starting_structure": "a calculated one from the Alexandria database"}, "values": {"mean_charges_e": {"Cr": 0.78, "Fe": 0.34, "Rh": -0.65}, "charges_of_unlike_sites_e": {"Fe1": 0.38, "Fe2": 0.33, "Rh1": -0.57, "Rh2": -0.72}, "mean_basin_volumes_Å3": {"Cr": 10.7, "Fe": 11.5, "Rh": 16.1}}, "ground_state": {"method": "r²SCAN", "program": "our DFT code", "energy_above_hull_meV_per_atom": 149, "magnetic_order": "ferrimagnetic"}, "run_times": {"this_property": ["Our DFT code, r²SCAN single point with Bader charges (9 atoms, 756 k-points, spin-polarised): 97 s on 16 vCPUs (Intel Xeon)."]}}